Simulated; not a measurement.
{"formula": "Zr4Ga3Ge", "space_group": "Pmm2", "property": "Bader charges", "method": {"name": "r²SCAN, with Bader's analysis of the density", "program": "our DFT code", "known_error": "In our tests on over 100 crystals, our DFT code's and VASP's mean charges of an element differed by 0.01 e in the median, and by about 0.3 e at most, in perchlorates, where our DFT code's match a calculation with all the electrons."}, "notes": ["Sites are numbered by element in the order of the structure's list, and are given only where an element's atoms differ by 0.05 e or more.", "A Bader charge is not an oxidation state: in a salt it's usually smaller, and in an alloy it also counts how the atoms share the space.", "Our own script averages the atoms' charges, and gives any maximum of the density on a bond between two like atoms of a non-metal or metalloid to those atoms.", "Electrons between the atoms, as in an electride, count as an atom's unless the density has a maximum there."], "values": {"mean_charges_e": {"Zr": 1.35, "Ga": -1.28, "Ge": -1.55}, "charges_of_unlike_sites_e": {"Ga1": -1.34, "Ga2": -1.17, "Ga3": -1.33}, "mean_basin_volumes_Å3": {"Zr": 16.3, "Ga": 21.5, "Ge": 23.2}}, "structure": {"cell": {"a": 3.838, "b": 3.901, "c": 10.196}, "sites": [["Zr", "1a", 0, 0, 0], ["Zr", "1b", 0, 0.5, 0.5007], ["Zr", "1c", 0.5, 0, 0.2853], ["Zr", "1d", 0.5, 0.5, 0.7875], ["Ga", "1a", 0, 0, 0.7247], ["Ga", "1b", 0, 0.5, 0.2292], ["Ga", "1c", 0.5, 0, 0.5626], ["Ge", "1d", 0.5, 0.5, 0.0608]], "relaxed_in": "r²SCAN", "starting_structure": "a calculated one, made by putting other elements into a structure from the Materials Project or the Crystallography Open Database and relaxing it with the learned potential PET-OMat"}, "ground_state": {"method": "r²SCAN", "program": "our DFT code", "energy_above_hull_meV_per_atom": 0, "magnetic_order": "none"}, "run_times": {"this_property": ["Our DFT code, r²SCAN single point with Bader charges (8 atoms, 616 k-points): 68 s on 4 vCPUs (AMD EPYC)."]}}